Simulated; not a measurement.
{"formula": "C10H6N4O4S2", "space_group": "P2_1/c", "property": "refractive index and optical absorption", "method": {"name": "r²SCAN+rVV10 by independent particles, moved to HSE06's gap, without excitons, local fields, phonons or spin–orbit coupling", "program": "dft", "known_error": "In our tests on three crystals of molecules or rare-gas atoms the refractive index was 6 to 9% too high, partly because their relaxed cells are denser than the measured ones."}, "notes": ["Local fields, which are strong in a molecule or a molecular ion, would lower the index most along its bonds, and can halve the birefringence, though they hardly changed a carbonate's.", "The onsets rest on HSE06's gap, which is too narrow in such crystals, and leave out excitons, which lower a real edge and so take back much of that error, or reverse it. In our two tests, that gap lay 0.3 and 0.4 eV above the measured edge of absorption.", "Coordinates of k are in the reciprocal axes of the conventional cell."], "caution": "Some of these results are doubtful; see the notes after them.", "structure": {"cell": {"a": 5.117, "b": 6.039, "c": 18.602, "beta": 105.33}, "sites": [["C", "4e", 0.04, 0.1553, 0.3602], ["C", "4e", 0.0476, 0.7372, 0.0794], ["C", "4e", 0.0748, 0.0372, 0.673], ["C", "4e", 0.2738, 0.1366, 0.6453], ["C", "4e", 0.3533, 0.0428, 0.5862], ["H", "4e", 0.0145, 0.1094, 0.7192], ["H", "4e", 0.1937, 0.2418, 0.3408], ["H", "4e", 0.5081, 0.12, 0.5645], ["O", "4e", 0.3075, 0.0712, 0.2261], ["O", "4e", 0.4126, 0.5847, 0.3432], ["N", "4e", 0.2405, 0.6426, 0.0533], ["N", "4e", 0.3977, 0.1606, 0.1783], ["S", "4e", 0.1155, 0.0235, 0.9627]], "relaxed_in": "r²SCAN+rVV10", "starting_structure": "a measured one from the Crystallography Open Database"}, "values": {"refractive_index_at_long_wavelengths": 2.14, "electronic_permittivity": 4.56, "refractive_index_at_589_nm": 2.89, "refractive_index_at_589_nm_by_polarisation": {"along a": 2.09, "perpendicular to the ab plane": 2.53, "along b": 3.77}, "birefringence_at_long_wavelengths": 0.48, "birefringence_at_589_nm": 1.683, "abbe_number": null, "onset_of_direct_absorption_at_1_per_μm_eV": 2.1, "onset_above_band_gap_eV": 0.0, "onset_of_direct_absorption_at_10_per_μm_eV": 2.19, "direct_absorption_at_589_nm_per_μm": 2.2, "efficiency_of_an_ideal_solar_cell_0.5_μm_thick_by_direct_absorption_percent": 20.4}, "ground_state": {"method": "r²SCAN+rVV10", "program": "dft", "energy_above_hull_meV_per_atom": 475, "magnetic_order": "none"}, "notes_on_the_results": {"notes": ["Every transition is moved up by 0.66 eV, which makes the least direct gap 2.10 eV, as in HSE06. That is also its band gap.", "The transition across r²SCAN+rVV10's least direct gap, at the zone-boundary point k = (0.5, 0, 0), is allowed: its Kane energy 2|p|²/m is 1.15 eV, as a mean over polarisations. That is summed over the 2 transitions within about 0.03 eV of the lowest.", "Some polarisation reaches 1 per μm at 2.10 eV, and at 2.64 eV all of them do, a spread of 0.53 eV. The first polarisation lies along b and the last at 21° from a, 90° apart.", "Up to 9 eV, the mean ε₂, smoothed by 0.1 eV, has peaks of 5.2 at 2.7 eV, 3.9 at 5.3 eV, 3.1 at 7.3 eV and 2.3 at 8.5 eV.", "Light of 589 nm lies above the direct gap, so the index there is the real part of a complex one, which we haven't tested and which can change fast with the wavelength. The mean index rises by 0.0866 from 656 to 486 nm, for an Abbe number of 21.9, which doesn't count, since the crystal absorbs at or near those wavelengths.", "Sunlight (AM1.5G) offers 12.4 mA/cm² above the band gap of 2.10 eV, of which a film 500 nm thick on a mirror, with no reflection at its front, absorbs 12.3. With only the radiative loss of a perfect absorber with that gap, a film's efficiency would be 20.4%.", "The remaining notes are on the crystal's structure and ground state.", "Its volume ends 7% smaller than in the measured structure from which it began. The calculation leaves out thermal and zero-point expansion.", "In our tests on crystals of molecules, so narrow a gap in r²SCAN+rVV10 was typically 25 to 40% narrower than HSE06's, which may itself be too narrow."]}, "run_times": {"this_property": ["HSE06 single point with band energies (52 atoms, 30 k-points, bands at 6 k-points): 44 s on 32 vCPUs (Intel Xeon).", "r²SCAN+rVV10 single point with independent-particle optics (52 atoms, 32 k-points, 16-point k-mesh for the optics, 233 bands, k·p interpolation between the k-points): 24 s on 16 vCPUs (AMD EPYC).", "r²SCAN+rVV10 single point with independent-particle optics (52 atoms, 32 k-points, 1 k-point for the optics, 63 empty bands): 34 s on 16 vCPUs (Intel Xeon).", "Together these used 39 vCPU-minutes."]}}